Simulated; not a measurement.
{"material": "amorphous SiO₂/largely crystalline HfO₂ with an oxide layer of 50% Sn and 50% W, at 10.9×10¹⁴ cations/cm²", "family": "thinner and thicker dipole layers between amorphous silica and largely crystalline hafnia", "design": {"dopant": "W", "codopant": "Sn", "share": 50, "cations": 12}, "added_cations_1e14_per_cm2": {"Sn": 5.44, "W": 5.44}, "method": "Learned potentials made this structure. NEP89 quenched the two films, and PET-MAD relaxed them, and then, with every mass set to 25 u, melted the middle of the stack at 5000 K, held it at 3200 K for 4.5 ps, cooled it to 1400 K in 9 ps and then to 100 K, and relaxed it. r²SCAN at 500 eV (PAW, Γ point, dipole correction) then relaxed it for up to 12 steps, towards 0.12 eV/Å. Atoms tagged 0 stayed where the potentials put them, and those tagged 2 moved as one body. The undoped stacks' and crystalline oxides' values were calculated beforehand in the DFT code, with the same PAW files. A threshold shift is the vacuum step of a blank, which is the same stack with a layer of HfO₂, less this stack's. The blank's layer has as many cations as this one. What HSE06 adds to the blank is taken from a blank with eight. No cell was tested for whether bonds still join the silica to the hafnia.", "check_against_measurements": "At this dose the method failed its check. With La, Al and Y, mean shifts from the blank were 0.37 V off, where predicting no shift gives 0.29, though the three came out in the measured order. From the stack with no layer, which wasn't the check's zero, they were 0.20 V off. The measured values were interpolated or scaled from other doses, and the other elements and quantities are unchecked at this one. No measured shift was compared for Sn. No measured shift was compared for W.", "limits": "There is no silicon channel, gate metal or fixed charge, and the layer was put at the interface by hand. The potentials have no explicit long-range electrostatics. PET-MAD's energies favour large dipoles more than r²SCAN's do, so it probably exaggerates differences between layers. The slab's free faces can set its gap. The melt's height is fixed by an assumed volume for each oxide, which the added thickness mostly repeats.", "note": "This is one small glass. Its step scatters from glass to glass by 0.6 to 1.2 V, depending on the layer, so only the mean of many is a prediction. A state's shares are as the DFT code divides it among the atoms, and another division would give other shares.", "zero_of_the_shifts": "The blank only adds HfO₂ to HfO₂, which should shift nothing, yet its vacuum step lies 0.41 ± 0.05 V from that of the stack with no layer, for an unknown cause. So the zero of these shifts is unsure by about that much, and those from the blank were mostly more negative than the measured ones.", "threshold_shift_of_all_cells_V": {"mean": -0.424, "standard_error": 0.084, "cells": 115, "mean_from_the_stack_with_no_layer": -0.031}, "r2SCAN": {"vacuum_step_hafnia_less_silica_eV": -0.201, "slab_gap_eV": 0.814, "highest_filled_state_shares": {"Si": 0.0, "O": 0.95, "Hf": 0.05, "W": 0.0, "Sn": 0.0}, "lowest_empty_state_shares": {"Si": 0.02, "O": 0.53, "Hf": 0.01, "W": 0.05, "Sn": 0.38}, "threshold_shift_V": -1.712, "largest_force_left_eV_per_angstrom": 0.277, "dopants": {"Sn": {"effective_coordination_number": 4.99, "oxygen_bond_angstrom": 2.028, "share_of_its_oxygens_on_Si": 0.04, "share_of_its_oxygens_on_Hf": 0.63}, "W": {"effective_coordination_number": 4.36, "oxygen_bond_angstrom": 1.821, "share_of_its_oxygens_on_Si": 0.0, "share_of_its_oxygens_on_Hf": 0.57}}, "Si_O_Si_bridges": 48, "oxygens_on_one_Si": 1, "O_O_bonds": 0}, "structure_from_the_learned_potentials": {"cell_angstrom": [10.5, 10.5, 32.0], "elements": "Si O Si O O O O O O Si O O O O Si Si O Si O Si O O O O Si O Si Si O O Si O O Si Si Si O O O Si O Si O O O Si Si Si Si O O O O O O O O O O O Si Si O O Si O O Si O O O O O O O Hf Hf O O Hf O O O Hf O O Hf O Hf O O Hf O Hf O O Hf Hf O O Hf O O Hf O O O O Hf Hf Hf O O O O O Hf O Hf O O O O O O O O Hf Hf O O O Hf Hf Hf O O O O O O Hf Hf O O O O O O O O O O O W O O O O O O O Sn O O Sn W Sn Sn O Sn O O W O W W W O O O O O Sn O O", "tags": "000101000011010100011110011110011111011001010010000110010001110111100011112121111121212121212111112212112121222211122122222112111221221212221222111111111111111111111111111111111111111111", "positions_angstrom": [[9.522, 5.212, 6.479], [1.116, 10.161, 7.69], [8.882, 2.516, 6.472], [1.653, 10.181, 19.143], [2.77, 6.05, 5.647], [8.333, 2.932, 12.447], [8.828, 3.955, 5.695], [6.67, 3.954, 9.045], [2.35, 8.626, 5.764], [1.227, 9.735, 6.1], [3.094, 7.829, 12.12], [9.254, 5.452, 12.511], [7.623, 1.512, 6.205], [4.563, 8.324, 10.083], [9.323, 7.994, 6.419], [3.41, 4.421, 9.214], [2.025, 3.406, 5.384], [4.542, 7.228, 8.93], [2.175, 1.933, 7.435], [2.757, 0.378, 11.156], [8.374, 1.172, 10.683], [0.784, 1.857, 9.591], [2.438, 1.902, 11.587], [5.944, 7.46, 8.111], [6.15, 8.318, 6.731], [4.112, 10.268, 11.776], [9.454, 6.988, 12.033], [10.247, 8.073, 9.477], [2.833, 0.304, 9.529], [8.635, 5.38, 7.847], [1.447, 2.0, 5.978], [7.365, 9.247, 10.49], [6.118, 2.089, 10.962], [7.253, 9.086, 12.116], [9.309, 3.989, 11.774], [1.387, 2.856, 10.761], [1.71, 0.561, 5.257], [4.28, 3.109, 9.481], [5.792, 8.402, 12.443], [3.375, 7.465, 6.215], [9.518, 6.581, 5.636], [7.314, 1.651, 12.046], [7.717, 8.217, 6.311], [4.256, 5.765, 9.575], [3.365, 7.484, 7.84], [2.111, 4.739, 6.36], [1.601, 8.227, 11.582], [8.258, 4.146, 8.822], [6.875, 0.624, 7.371], [3.033, 4.495, 7.656], [9.944, 7.774, 7.925], [5.957, 8.974, 16.626], [0.316, 3.387, 11.817], [5.924, 9.937, 6.824], [8.842, 2.826, 8.07], [9.863, 9.604, 9.841], [4.935, 7.755, 5.76], [0.576, 4.932, 6.859], [10.242, 9.147, 5.73], [1.293, 7.871, 10.002], [8.403, 10.329, 9.824], [5.814, 2.644, 9.51], [5.98, 1.523, 8.364], [9.372, 7.064, 10.404], [4.425, 8.67, 11.648], [8.986, 4.291, 10.224], [8.353, 8.007, 12.647], [1.67, 0.915, 8.587], [10.326, 1.927, 6.1], [8.086, 10.448, 8.216], [2.088, 4.183, 10.123], [5.945, 3.447, 19.384], [5.006, 6.342, 23.058], [10.328, 1.655, 14.924], [1.443, 4.645, 26.739], [5.777, 3.011, 14.908], [8.448, 6.09, 25.208], [6.056, 0.722, 18.374], [3.068, 1.914, 18.36], [10.229, 7.64, 22.593], [0.971, 5.068, 19.173], [7.528, 3.597, 15.755], [6.691, 2.254, 24.733], [10.209, 2.223, 22.485], [1.436, 2.201, 26.676], [3.298, 0.893, 21.063], [3.192, 3.497, 26.315], [1.356, 6.254, 23.027], [6.693, 3.504, 26.319], [2.994, 8.906, 20.991], [4.946, 9.895, 26.735], [3.977, 3.705, 18.758], [10.19, 7.497, 24.718], [3.149, 7.709, 22.607], [6.94, 4.361, 22.208], [6.105, 1.168, 21.006], [4.808, 9.902, 20.775], [6.727, 7.728, 22.56], [6.696, 10.224, 24.922], [8.449, 9.902, 26.733], [3.261, 2.27, 22.518], [3.196, 4.968, 24.923], [8.313, 2.833, 21.115], [6.604, 2.3, 22.64], [10.192, 10.223, 24.912], [0.257, 1.282, 20.894], [3.191, 2.247, 24.727], [8.436, 6.287, 23.072], [4.946, 0.838, 25.213], [10.196, 8.75, 26.301], [1.444, 0.835, 25.2], [10.185, 2.251, 24.721], [4.96, 1.106, 23.197], [1.623, 5.677, 15.673], [0.303, 2.112, 17.672], [8.444, 2.209, 26.685], [4.946, 6.086, 25.212], [8.57, 0.309, 19.537], [3.197, 8.749, 26.305], [6.706, 7.502, 24.726], [3.199, 7.495, 24.723], [3.198, 10.22, 24.915], [4.94, 4.647, 26.743], [4.852, 8.78, 19.15], [1.398, 8.81, 22.873], [1.445, 7.454, 26.671], [8.523, 8.75, 22.399], [1.441, 5.017, 21.305], [5.024, 5.186, 21.339], [8.456, 7.458, 26.684], [6.695, 4.974, 24.93], [3.16, 6.179, 21.313], [8.444, 0.842, 25.207], [1.445, 6.081, 25.204], [9.23, 2.408, 16.289], [4.939, 2.204, 26.689], [8.423, 1.312, 23.131], [4.951, 7.454, 26.682], [8.445, 4.652, 26.74], [10.195, 4.968, 24.919], [9.947, 6.35, 21.05], [6.701, 8.752, 26.311], [10.191, 3.498, 26.311], [1.447, 9.895, 26.726], [8.543, 8.106, 19.032], [2.594, 4.422, 17.417], [1.462, 0.997, 23.104], [9.964, 4.409, 16.778], [9.992, 4.208, 21.969], [1.563, 9.87, 11.676], [8.619, 8.334, 15.912], [6.794, 9.122, 20.866], [8.269, 4.944, 19.513], [4.369, 4.31, 14.341], [1.635, 0.914, 17.886], [5.13, 1.218, 15.748], [7.402, 0.075, 12.715], [3.998, 7.014, 16.585], [3.229, 3.807, 20.6], [0.336, 7.124, 17.445], [10.274, 10.112, 17.338], [6.774, 6.426, 21.034], [1.412, 0.499, 14.341], [0.449, 7.516, 12.455], [4.958, 8.806, 22.518], [7.009, 4.434, 17.753], [10.218, 8.615, 16.414], [3.612, 5.288, 15.823], [7.327, 1.897, 19.625], [10.391, 8.989, 20.859], [5.312, 7.287, 18.023], [2.238, 0.27, 16.352], [4.708, 5.658, 19.203], [8.592, 9.215, 20.329], [7.89, 0.72, 16.181], [0.842, 5.348, 17.36], [6.268, 0.194, 16.692], [8.438, 5.019, 21.267], [6.307, 2.125, 13.36], [0.636, 9.024, 14.946], [5.11, 3.997, 16.907], [1.614, 3.459, 22.544], [8.12, 2.762, 18.053], [1.511, 10.264, 21.277], [6.903, 6.322, 17.366], [4.814, 3.541, 22.548]]}, "structure_after_r2SCAN": {"cell_angstrom": [10.5, 10.5, 32.0], "elements": "Si O Si O O O O O O Si O O O O Si Si O Si O Si O O O O Si O Si Si O O Si O O Si Si Si O O O Si O Si O O O Si Si Si Si O O O O O O O O O O O Si Si O O Si O O Si O O O O O O O Hf Hf O O Hf O O O Hf O O Hf O Hf O O Hf O Hf O O Hf Hf O O Hf O O Hf O O O O Hf Hf Hf O O O O O Hf O Hf O O O O O O O O Hf Hf O O O Hf Hf Hf O O O O O O Hf Hf O O O O O O O O O O O W O O O O O O O Sn O O Sn W Sn Sn O Sn O O W O W W W O O O O O Sn O O", "tags": "000101000011010100011110011110011111011001010010000110010001110111100011112121111121212121212111112212112121222211122122222112111221221212221222111111111111111111111111111111111111111111", "positions_angstrom": [[9.522, 5.212, 6.479], [1.116, 10.161, 7.69], [8.882, 2.516, 6.472], [1.428, 9.966, 18.715], [2.77, 6.05, 5.647], [8.294, 2.925, 12.443], [8.828, 3.955, 5.695], [6.67, 3.954, 9.045], [2.35, 8.626, 5.764], [1.227, 9.735, 6.1], [3.099, 7.833, 12.137], [9.166, 5.441, 12.494], [7.623, 1.512, 6.205], [4.535, 8.344, 10.079], [9.323, 7.994, 6.419], [3.41, 4.426, 9.213], [2.025, 3.406, 5.384], [4.542, 7.228, 8.93], [2.175, 1.933, 7.435], [2.682, 0.4, 11.296], [8.376, 1.178, 10.684], [0.808, 1.904, 9.589], [2.333, 1.902, 11.707], [5.944, 7.46, 8.111], [6.15, 8.318, 6.731], [4.036, 10.252, 11.845], [9.434, 6.943, 11.993], [10.253, 8.127, 9.468], [2.65, 0.206, 9.692], [8.635, 5.38, 7.847], [1.447, 2.0, 5.978], [7.358, 9.249, 10.464], [6.106, 2.049, 10.92], [7.266, 9.083, 12.086], [9.265, 3.976, 11.772], [1.362, 2.892, 10.783], [1.71, 0.561, 5.257], [4.265, 3.102, 9.47], [5.802, 8.409, 12.416], [3.375, 7.465, 6.215], [9.518, 6.581, 5.636], [7.293, 1.638, 12.021], [7.717, 8.217, 6.311], [4.253, 5.771, 9.586], [3.365, 7.484, 7.84], [2.111, 4.739, 6.36], [1.595, 8.164, 11.657], [8.258, 4.146, 8.822], [6.875, 0.624, 7.371], [3.033, 4.495, 7.656], [9.944, 7.774, 7.925], [5.608, 8.798, 16.332], [0.283, 3.414, 11.833], [5.924, 9.937, 6.824], [8.842, 2.826, 8.07], [9.864, 9.644, 9.869], [4.935, 7.755, 5.76], [0.576, 4.932, 6.859], [10.242, 9.147, 5.73], [1.31, 8.056, 10.06], [8.392, 10.349, 9.816], [5.807, 2.648, 9.492], [5.98, 1.523, 8.364], [9.419, 7.066, 10.372], [4.429, 8.672, 11.642], [8.99, 4.29, 10.22], [8.397, 8.025, 12.604], [1.67, 0.915, 8.587], [10.326, 1.927, 6.1], [8.086, 10.448, 8.216], [2.106, 4.193, 10.16], [5.704, 3.086, 19.129], [4.75, 5.97, 22.881], [10.011, 1.397, 14.47], [1.188, 4.262, 26.562], [5.499, 2.887, 14.772], [8.193, 5.707, 25.032], [5.862, 0.495, 18.063], [2.925, 1.566, 17.802], [9.99, 7.266, 22.424], [0.617, 4.778, 18.91], [7.292, 3.402, 15.623], [6.436, 1.871, 24.556], [9.959, 1.842, 22.328], [1.181, 1.818, 26.499], [3.017, 0.558, 20.848], [2.936, 3.114, 26.138], [1.11, 5.886, 22.834], [6.438, 3.121, 26.143], [2.724, 8.566, 20.783], [4.691, 9.513, 26.559], [3.73, 3.39, 18.529], [9.935, 7.114, 24.541], [2.876, 7.341, 22.436], [6.695, 4.0, 22.082], [5.859, 0.836, 20.764], [4.569, 9.589, 20.676], [6.482, 7.374, 22.414], [6.441, 9.841, 24.745], [8.194, 9.519, 26.556], [2.994, 1.842, 22.403], [2.941, 4.585, 24.747], [8.05, 2.506, 20.903], [6.356, 1.93, 22.446], [9.937, 9.84, 24.735], [-0.024, 0.883, 20.724], [2.936, 1.864, 24.551], [8.184, 5.906, 22.868], [4.691, 0.456, 25.036], [9.941, 8.368, 26.125], [1.188, 0.452, 25.024], [9.93, 1.868, 24.545], [4.721, 0.715, 22.98], [1.411, 5.586, 15.507], [0.121, 1.742, 17.309], [8.189, 1.826, 26.508], [4.691, 5.704, 25.035], [8.314, -0.044, 19.336], [2.942, 8.366, 26.129], [6.451, 7.119, 24.55], [2.944, 7.112, 24.546], [2.943, 9.837, 24.738], [4.685, 4.265, 26.567], [4.656, 8.566, 18.968], [1.134, 8.452, 22.684], [1.19, 7.071, 26.494], [8.303, 8.376, 22.208], [1.183, 4.646, 21.126], [4.781, 4.874, 21.168], [8.2, 7.075, 26.507], [6.44, 4.592, 24.753], [2.908, 5.817, 21.125], [8.189, 0.46, 25.03], [1.19, 5.699, 25.028], [8.881, 2.171, 16.06], [4.684, 1.822, 26.512], [8.163, 0.944, 22.918], [4.696, 7.072, 26.505], [8.19, 4.269, 26.563], [9.94, 4.586, 24.742], [9.701, 5.971, 20.87], [6.446, 8.369, 26.135], [9.936, 3.115, 26.134], [1.192, 9.513, 26.549], [8.222, 7.79, 18.835], [2.332, 4.154, 17.195], [1.2, 0.629, 22.914], [9.806, 4.047, 16.435], [9.739, 3.828, 21.816], [1.488, 9.882, 12.153], [8.136, 8.041, 15.785], [6.554, 8.806, 20.747], [7.996, 4.635, 19.35], [4.098, 4.172, 14.134], [1.484, 0.601, 17.405], [4.852, 1.05, 15.482], [7.447, 0.052, 12.698], [3.768, 6.817, 16.471], [2.778, 3.512, 20.183], [-0.108, 6.801, 17.236], [9.986, 9.778, 16.962], [6.5, 6.087, 20.87], [0.642, -0.1, 14.158], [0.472, 7.348, 12.422], [4.681, 8.422, 22.35], [6.755, 4.19, 17.675], [9.762, 8.219, 16.214], [3.382, 5.116, 15.673], [7.108, 1.563, 19.408], [10.153, 8.607, 20.611], [5.081, 7.014, 17.929], [1.917, 0.002, 15.66], [4.506, 5.33, 19.007], [8.333, 8.87, 20.16], [7.67, 0.471, 15.864], [0.589, 5.046, 17.137], [6.009, -0.013, 16.384], [8.188, 4.652, 21.126], [6.247, 2.056, 13.28], [0.113, 8.578, 14.602], [4.879, 3.805, 16.682], [1.404, 3.102, 22.344], [7.958, 2.469, 17.842], [1.245, 9.896, 21.082], [6.648, 6.065, 17.189], [4.505, 3.134, 22.152]]}, "run_times": ["melt and quench of 2 cells with the learned potential PET-MAD, 64 runs (186 atoms): 2,515 to 9,291 s each on 4 vCPUs (AMD EPYC, Intel Xeon).", "r²SCAN relaxation, 127 runs (186 atoms): 167 to 864 s each on 16 vCPUs (AMD EPYC, Intel Xeon).", "HSE06 single point, 4 runs (186 atoms): 613 to 890 s each on 16 vCPUs (AMD EPYC)."]}